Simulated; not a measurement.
{"formula": "YNi2Ga3", "space_group": "Cmcm", "property": "optical response and colour of a metal", "method": {"name": "r²SCAN", "program": "dft", "known_error": "In our tests on 21 metals, its reflectance near 633 nm missed the measured one by 4 percentage points in the median, but by 19 to 28 in copper, TiN and AuAl₂, and in an earlier test by 38 in VN."}, "notes": ["The spectrum is that of independent particles, without local fields or spin–orbit coupling. The free electrons' damping isn't calculated, but taken as 0.1 eV. The transitions between bands are smeared by 0.1 eV, and their lifetimes, which would smooth peaks and dips, are left out.", "A reflectance is a flat surface's at normal incidence, and the colour is that of its mirror reflection in daylight. They and ε are means over polarisations. The film is free-standing and has that mean ε, and the sunlight is AM1.5G. The sphere is far smaller than the wavelength, and a value for a range is a mean over photon energy.", "The lowest plasmon is taken as the first energy at which ε₁ rises through zero with an ε₂ under 2, or under 5 if that zero is sharp. The strongest peak of energy loss can lie far higher. Over 8 eV ε₁ often grazes zero, so the plasmon can be many eV wide, and another zero could have counted. Its energy hasn't been tested against measurement."], "values": {"unscreened_plasma_energy_of_free_electrons_eV": 3.82, "least_unscreened_plasma_energy_over_polarisations_eV": 3.25, "polarisation_of_plasmon_and_onset": "along b", "lowest_plasmon_eV": 14.73, "interband_onset_eV": null, "reflectance_percent": {"450 nm": 48, "550 nm": 47, "633 nm": 50, "650 nm": 51}, "permittivity_at_633_nm": {"ε1": 0.89, "ε2": 16}, "interband_ε2": {"0.5 eV": 44, "0.75 eV": 31, "1 eV": 27, "1.25 eV": 29, "1.5 eV": 25, "2 eV": 15, "3 eV": 14, "5 eV": 11}, "colour_CIELAB": {"L*": 75, "a*": 2, "b*": 0, "C*": 2}, "sunlight_absorbed_by_an_opaque_piece_percent": 45, "daylight_through_a_10_nm_film_percent": 28, "width_of_hyperbolic_range_eV": 0.0, "absorption_of_a_small_sphere_in_water_um2_per_um3": {"400 to 700 nm": 15, "700 to 1350 nm": 5.6}, "mean_interband_ε2_from_800_to_2500_nm": 30}, "structure": {"cell": {"a": 9.511, "b": 7.779, "c": 5.099}, "sites": [["Y", "4c", 0, 0.1602, 0.25], ["Ni", "8e", 0.2868, 0, 0], ["Ga", "4c", 0, 0.5499, 0.25], ["Ga", "8g", 0.1836, 0.7805, 0.25]], "relaxed_in": "r²SCAN", "starting_structure": "a calculated one from the Alexandria database"}, "ground_state": {"method": "r²SCAN", "program": "dft", "energy_above_hull_meV_per_atom": 25, "magnetic_order": "none"}, "notes_on_the_results": {"notes": ["The free electrons' plasma energy is 3.82 eV (4.0 along a, 4.2 along b and 3.3 along c). The plasmon is given for light polarised along b, where the crystal conducts best. That polarisation's ε₁ first rises through zero at 1.13 eV, but with an ε₂ of 26 that is too damped to count as a plasmon. The lowest zero that is sharp, or has little loss, is the plasmon at 14.73 eV.", "For light polarised along b, the ε₂ of the transitions between bands is already over 1 at 0.3 eV, the lowest energy that is looked at, so no onset is given. A clear window, in which it stays under 1 just above the plasmon, is looked for only where the plasmon lies under 5 eV.", "At 633 nm, by axis, ε is −5.1 + 20i along a, −1.9 + 13i along b and 9.6 + 14i along c. Depending on the polarisation, it reflects 59% along a, 50% along b and 42% along c, a contrast of 17 points.", "The absorption of a small sphere of it in water has no strong, clear peak between 0.5 and 5 eV, but rises to 49 μm² per μm³ by 5 eV. The sphere's plasmon needs ε₁ near −3.5 and a small ε₂.", "From 1.54 eV to 2.36 eV, ε₁ is negative for one polarisation and positive for another, and that is the widest of several such stretches. But to count as hyperbolic it has to be larger in size than ε₂ in both, and no such range is 0.05 eV wide. Within that stretch it comes nearest at 2.12 eV, where ε is −5.2 + 16i along a, 2.5 + 13i along b and 11 + 16i along c.", "The remaining notes are on the crystal's structure and ground state.", "Another structure of this formula, one from OQMD in space group P6/mmm, lies 17 meV per atom below the crystal."]}, "run_times": {"this_property": ["r²SCAN single point with independent-particle optics (12 atoms, 336 k-points, 168-point k-mesh for the optics, 175 bands, k·p interpolation between the k-points): 4.7 min on 4 vCPUs (Intel Xeon)."]}}